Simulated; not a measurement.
{"formula": "AuGaCr4S8", "space_group": "F-43m", "property": "lattice thermal conductivity", "of": {"temperature_K": 600}, "method": {"name": "the phonons' Boltzmann equation with three-phonon, four-phonon and isotope scattering but none by spins, and wave-like tunnelling between branches, on forces from r²SCAN", "program": "The DFT code, phono3py 4.13 and FourPhonon 1.3, with our own scripts for the force constants", "known_error": "In our test of r²SCAN near 300 K on 44 crystals that are bonded in three dimensions, it lay typically 13% above single crystals' measured values and 50% above polycrystals', and one in ten was off by a factor of 2. None of those was a metal or a magnet, or held hydrogen."}, "notes": ["The crystal is taken as perfectly ordered, and any mixing of its elements on one kind of site, as in a solid solution, would usually lower the conductivity, and greatly if their masses differ widely.", "The conductivity is a mean over directions, for the perfect lattice as it is at 0 K, whether or not that survives to this temperature.", "The force constants were fitted to the forces in 28 randomly displaced supercells, with Born charges found by perturbation theory with PBEsol+U, on the crystal as relaxed in that, with a U of 2.8 eV on Cr.", "The strongest bonds set the cubic forces' share, which says little of a loosely held atom.", "The carriers' medians are weighted by the heat that each mode carries, and that of the free path needn't be the product of the other two. These medians follow whichever modes still carry the heat, so more scattering can raise them.", "Branches are counted from the lowest at each wavevector.", "The phonons' mesh has 729 wavevectors, and a listed mode's share of the heat is that of all its equivalent wavevectors together. The modes nearest Γ also stand for the longer waves that the mesh misses, so their shares, and those of the lowest frequencies, depend on the mesh. The four-phonon rates are sampled at random, so the lifetime and share of a mode that is scattered mostly that way can be far off.", "Tunnelling between branches is in the conductivity, and is left out of the shares of the heat and of the medians.", "The heat capacity and the diffusivity too are the vibrations' alone.", "Wavevectors q are in the reciprocal axes of the conventional cell.", "The values leave out spin–orbit coupling.", "The remaining notes are on the crystal's structure and ground state.", "r²SCAN can choose the wrong magnetic order, or give one to a crystal that really has none."], "caution": "The crystal's structure or ground state is in some doubt; see the notes after the results.", "structure": {"cell": {"a": 10.072}, "sites": [["Au", "4a", 0, 0, 0], ["Ga", "4c", 0.25, 0.25, 0.25], ["Cr", "16e", 0.6279, 0.6279, 0.6279], ["S", "16e", 0.3829, 0.3829, 0.3829], ["S", "16e", 0.8615, 0.8615, 0.8615]], "relaxed_in": "r²SCAN", "starting_structure": "a guess, made by putting other elements into another crystal's structure, and relaxing or resizing it with learned potentials"}, "values": {"conductivity_W_per_m_K": 2.1, "isotopically_pure_conductivity_W_per_m_K": 2.1, "conductivity_in_100_nm_grains_W_per_m_K": 1.6, "frequency_below_which_heat_is_carried_in_100_nm_grains_cm-1": {"50%": 114, "90%": 207}, "percent_of_heat_by_the_lowest_three_branches_in_100_nm_grains": 29, "lattice_thermal_diffusivity_mm2_per_s": 0.96, "isochoric_heat_capacity_MJ_per_m3_K": 2.2, "heat_carriers": {"median_free_path_nm": 7.7, "median_speed_km_per_s": 2.4, "median_lifetime_ps": 3.3, "percent_of_heat_capacity_that_carries_half_the_heat": 1.1}, "frequency_below_which_heat_is_carried_cm-1": {"50%": 80, "90%": 194}, "percent_of_heat_by_frequency_cm-1": {"0 to 25": 31, "25 to 50": 16, "50 to 75": 1, "75 to 100": 10, "100 to 125": 9, "125 to 150": 13, "150 to 175": 6, "175 to 200": 4, "200 to 225": 4, "over 225": 5}, "percent_of_heat_by_branch": {"1": 22, "2": 22, "3": 4, "4": 5, "5": 6, "6": 7, "7 to 42": 34}, "modes_that_carry_the_most_heat": [{"branch": 1, "at": "q = (1/9, 1/9, 1/9)", "equivalent_wavevectors": 8, "frequency_cm-1": 17, "speed_km_per_s": 2.6, "lifetime_ps": 88, "percent_of_heat": 10.4}, {"branch": 2, "at": "q = (1/9, 1/9, 1/9)", "equivalent_wavevectors": 8, "frequency_cm-1": 17, "speed_km_per_s": 2.6, "lifetime_ps": 88, "percent_of_heat": 10.4}, {"branch": 2, "at": "q = (2/9, 0, 0)", "equivalent_wavevectors": 6, "frequency_cm-1": 21, "speed_km_per_s": 2.7, "lifetime_ps": 63, "percent_of_heat": 5.3}, {"branch": 1, "at": "q = (2/9, 0, 0)", "equivalent_wavevectors": 6, "frequency_cm-1": 21, "speed_km_per_s": 2.7, "lifetime_ps": 63, "percent_of_heat": 5.3}, {"branch": 3, "at": "q = (1/9, 1/9, 1/9)", "equivalent_wavevectors": 8, "frequency_cm-1": 35, "speed_km_per_s": 4.6, "lifetime_ps": 6.3, "percent_of_heat": 2.3}, {"branch": 1, "at": "q = (2/9, 2/9, 0)", "equivalent_wavevectors": 12, "frequency_cm-1": 27, "speed_km_per_s": 2.4, "lifetime_ps": 19, "percent_of_heat": 2.3}, {"branch": 1, "at": "q = (1/3, 1/9, 1/9)", "equivalent_wavevectors": 24, "frequency_cm-1": 32, "speed_km_per_s": 2.0, "lifetime_ps": 13, "percent_of_heat": 1.9}, {"branch": 2, "at": "q = (1/3, 1/9, 1/9)", "equivalent_wavevectors": 24, "frequency_cm-1": 33, "speed_km_per_s": 2.2, "lifetime_ps": 10, "percent_of_heat": 1.8}], "heat_capacity_weighted_anharmonic_linewidth_percent_of_frequency": 2.8, "that_linewidth_without_four_phonon_scattering_percent": 1.8, "cubic_forces_at_classical_thermal_displacements_percent_of_harmonic": 24, "four_phonon_percent_of_heat_carrying_phonons_scattering": 18, "tunnelling_percent_of_conductivity": 11}, "ground_state": {"method": "r²SCAN", "program": "dft", "energy_above_hull_meV_per_atom": 7, "magnetic_order": "antiferromagnetic"}, "notes_on_the_results": {"notes": ["The forces are those of the antiferromagnetic state that was calculated, at 0 K. Its spins then have less symmetry than the crystal, so the fit averages the force constants over their domains, and misses the harmonic forces by 2.6%. Heat that the spins carry is left out, and so is their scattering of phonons. That scattering would lower the lattice's part, above all where the spins are disordered. In our test at 300 K, MnF₂, MnO and MnTe, and NiO and Fe₂O₃ with a U, came out at 0.7 to 1.4 times their measured conductivities, but Cr₂O₃ at 3.4 times.", "The conductivity would be 25% higher without four-phonon scattering, and unchanged in the relaxation-time approximation.", "Our own correction for the longest sound waves, which phono3py's mesh samples poorly, gives 13% of the conductivity.", "The grains' walls are taken to scatter every phonon. The conductivity in grains includes 0.23 W/(m K) of tunnelling, which was calculated again with the walls' scattering added to the modes' widths.", "Tunnelling isn't calculated again for the mean values without four-phonon scattering and with one isotope of each element, but is held at 0.23 W/(m K).", "By the fitted force constants, the lowest optical mode at Γ is 66 cm⁻¹, with 69% of its kinetic energy on Au, 15% on S and 12% on Cr; and the lowest mode of the waves that double the cell, at L, is 48 cm⁻¹, moving the atoms mostly across the wavevector, with 84% of its kinetic energy on Au. A mode can be low because its atoms are heavy, so these shares needn't show which atom is held most loosely.", "A separate calculation of its harmonic spectrum, by frozen waves, found no imaginary mode at its own wavevectors.", "The remaining notes are on the crystal's structure and ground state.", "In its magnetic order, a distortion strains the crystal by up to 0.3%, which is averaged out in the structure that is given.", "Without a U, the gap in r²SCAN of a compound with moments on an open d shell can be several times too narrow."]}, "run_times": {"this_property": ["Drawing of randomly displaced supercells: 1 s on 4 vCPUs (AMD EPYC).", "r²SCAN single point, 32 runs (spin-polarised): from 29 s (84 atoms, 4 k-points) to 3.6 min (140 atoms, 12 k-points) on 16 vCPUs (AMD EPYC), summing to 39 min.", "PBEsol+U single point, 2 runs (28 atoms, spin-polarised): 29 s (36 k-points) and 59 s (72 k-points) on 4 vCPUs (AMD EPYC).", "PBEsol+U single point (28 atoms, 128 k-points, spin-polarised): 22 s on 16 vCPUs (AMD EPYC).", "PBEsol+U relaxation (28 atoms, 36 k-points, spin-polarised, 5 steps): 27 s on 16 vCPUs (AMD EPYC).", "PBEsol+U single point with band energies, 2 runs (28 atoms, 72 k-points, spin-polarised): 20 s (bands at 3 k-points) and 48 s (bands at 45 k-points) on 16 vCPUs (AMD EPYC).", "PBEsol+U DFPT permittivity and Born charges with their ground state (28 atoms, 75 k-points, further k-points of its own for the field's response, spin-polarised): 3.1 min on 16 vCPUs (AMD EPYC).", "phono3py and FourPhonon, phonon Boltzmann transport with three-phonon scattering and randomly sampled four-phonon processes, after a fit of force constants to given forces (14 atoms, 729 three-phonon q-points): 90 s on 16 vCPUs (AMD EPYC).", "Together these used 12 vCPU-hours."]}}